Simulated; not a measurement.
{"formula": "Ba2MgPd2", "space_group": "C2/m", "property": "electric field gradients and quadrupole couplings", "method": {"name": "r²SCAN", "program": "our DFT code", "known_error": "In our tests on 74 crystals, 83 quadrupole couplings of various elements lay typically 10% from the measured ones, and within 25% four times in five, though small ones can be far off."}, "notes": ["The gradients are for atoms at rest. Vzz is the tensor's principal value of largest size. A coupling is the size of eQVzz/h, for the isotope's tabulated quadrupole moment Q (Stone, IAEA, INDC(NDS)-0833, 2021). A site's number counts its element's sites in the structure's order."], "caution": "Some of these results are doubtful; see the notes after them.", "values": {"sites": {"Ba1": {"Vzz_1e21_V_per_m2": 9.64, "asymmetry": 0.5, "isotope": "137Ba", "quadrupole_coupling_size_MHz": 55.0, "highest_NQR_line_MHz": 28.6}, "Ba2": {"Vzz_1e21_V_per_m2": 6.12, "asymmetry": 0.07, "isotope": "137Ba", "quadrupole_coupling_size_MHz": 34.9, "highest_NQR_line_MHz": 17.5}, "Mg": {"Vzz_1e21_V_per_m2": 0.07, "asymmetry": 0.11, "Vzz_axis": "at 55° to its shortest bond (to Pd)", "isotope": "25Mg", "quadrupole_coupling_size_MHz": 0.331, "highest_NQR_line_MHz": 0.099}, "Pd1": {"Vzz_1e21_V_per_m2": -6.96, "asymmetry": 0.77, "isotope": "105Pd", "quadrupole_coupling_size_MHz": 111, "highest_NQR_line_MHz": 30.5}, "Pd2": {"Vzz_1e21_V_per_m2": 8.55, "asymmetry": 0.76, "isotope": "105Pd", "quadrupole_coupling_size_MHz": 136, "highest_NQR_line_MHz": 37.5}}}, "structure": {"cell": {"a": 13.032, "b": 4.491, "c": 11.638, "beta": 120.89}, "sites": [["Ba", "4i", 0.0157, 0, 0.1813], ["Ba", "4i", 0.1745, 0, 0.6115], ["Mg", "4i", 0.2764, 0, 0.1109], ["Pd", "4i", 0.3683, 0, 0.944], ["Pd", "4i", 0.4899, 0, 0.3721]], "relaxed_in": "r²SCAN", "starting_structure": "a calculated one from the Alexandria database"}, "ground_state": {"method": "r²SCAN", "program": "our DFT code", "energy_above_hull_meV_per_atom": 32, "magnetic_order": "none"}, "notes_on_the_results": {"notes": ["The gradient at Pd1 and Pd2 is what is left of large parts that cancel. In our repeats of gradients over 0.3 × 10²¹ V/m² that passed our other checks, our DFT code's and VASP's sizes differed by over a quarter at 3 of 36 sites of Pd and 12 of 55 of Pt.", "At Ba1, Ba2, Pd1 and Pd2, a coarser mesh of k-points may change the gradient by up to a quarter, or by 0.04 × 10²¹ V/m² where it is small."]}, "run_times": {"this_property": ["Our DFT code, r²SCAN single point with electric field gradients, 2 runs (10 atoms): 28 s (756 k-points) and 62 s (1,512 k-points) on 16 vCPUs (AMD EPYC)."]}}